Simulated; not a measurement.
{"formula": "RbKSiTe2S", "space_group": "C2/m", "property": "band gap", "method": {"name": "HSE06, without phonons or spin–orbit coupling, but for the values that name the coupling", "program": "dft", "known_error": "In our tests on 150 semiconductors to which it gave 1 to 4 eV, HSE06 missed the measured gap by 0.3 eV on average, and was up to about 1 eV too narrow in ionic ones."}, "notes": ["The change that spin–orbit coupling makes to the gap is from HSE06 made self-consistent with it.", "In our tests on 16 gaps under 4 eV, HSE06 with the coupling was 0.2 eV narrower than measured on average, and it can be 1 eV narrower in an ionic crystal.", "Coordinates of k are in the reciprocal axes of the conventional cell."], "structure": {"cell": {"a": 14.475, "b": 7.124, "c": 10.524, "beta": 128.48}, "sites": [["Rb", "4i", 0.222, 0, 0.8336], ["K", "4i", 0.414, 0, 0.6447], ["Si", "4i", 0.1086, 0, 0.1713], ["Te", "4i", 0.1017, 0, 0.3984], ["Te", "4i", 0.3059, 0, 0.2435], ["S", "4g", 0, 0.2292, 0]], "relaxed_in": "r²SCAN+rVV10", "starting_structure": "a calculated one from the Open Quantum Materials Database"}, "values": {"band_gap_eV": 2.54, "gap_type": "direct", "valence_top_at": "zone-boundary point k = (1, 0, −0.5)", "conduction_bottom_at": "zone-boundary point k = (1, 0, −0.5)", "least_direct_gap_eV": 2.54, "band_gap_with_spin_orbit_eV": 2.42, "gap_type_with_spin_orbit": "indirect, but nearly direct", "least_direct_gap_with_spin_orbit_eV": 2.44}, "ground_state": {"method": "r²SCAN+rVV10", "program": "dft", "energy_above_hull_meV_per_atom": 17, "band_gap_eV": 2.0, "band_gap_with_spin_orbit_eV": 1.92, "magnetic_order": "none"}, "run_times": {"this_property": ["HSE06 single point with band energies, 2 runs (12 atoms): 7 s (12 k-points, bands at 1 k-point) and 13 s (30 k-points, bands at 6 k-points) on 16 vCPUs (AMD EPYC).", "HSE06+SOC single point with band energies (12 atoms, 12 k-points, bands at 1 k-point): 34 s on 16 vCPUs (AMD EPYC).", "Together these used 14 vCPU-minutes."]}}